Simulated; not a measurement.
{"material": "amorphous Sm₀.₆Ga₀.₄O₁.₅ on 4H-SiC", "family": "amorphous insulators on GaN and silicon carbide", "design": {"channel": "4H-SiC", "host": "Sm", "guest": "Ga", "share": 0.4, "nitrogen": 0}, "what": "one cell of amorphous Sm₀.₆Ga₀.₄O₁.₅", "formula": "Ga17Sm25O63", "method": "Quenched from the melt with the learned potential PET-MAD, which also gave the vibrations, and relaxed with its cell in r²SCAN (our DFT code). The gap with vibrations is from one snapshot, so its difference from the gap at rest is noisy. A gap is at Γ. It passes over one filled level for every 20 anions, and up to as many empty ones that are spread over fewer than ten atoms. The optical permittivity is from r²SCAN in VASP.", "check_against_measurements": {"summary": "Barriers for holes were compared with 18 photoemission values from three groups, mostly of simple oxides on GaN. A change of insulator within one group's values was 0.63 eV off, against 1.03 eV for predicting no change, but among the metal oxides alone it was hardly better than predicting no change. Barriers for electrons failed the same check (1.6 eV off, no better than no change), and oxynitrides, the interface's own dipole and the other properties are unchecked.", "properties": {"barrier for holes": {"bar": "missed, with an error in a change of 0.63 eV, where 0.5 was allowed and predicting no change gives 1.03", "least_change_taken_as_resolved": "0.65 eV"}}, "failed": {"barrier for electrons": "an error in a change of 1.63 eV, against a bar of 0.50 and 1.60 for predicting no change"}}, "known_limit": "Against 12 measured cases on GaN and SiC, ten of this method's conduction edges were within about 0.8 eV, as often high as low. MgO's was about 3 eV too low, and that of an oxide of Al and Ti 1.5 eV too high. So a change in the barrier for electrons between insulators was no better than predicting none. Where our DFT code holds a lanthanide's 4f shell in the core, it uses pslibrary's PAW files with an added f projector. That projector was set by agreement with VASP, so a repeat in VASP isn't wholly independent.", "caveats": ["The learned potential treated Sm as Y. DFT has Sm with its 4f shell in the core, so the edges leave out any 4f levels.", "By our own rule, a cell is partly crystallised if its cations' strongest Bragg peak is over half a perfect crystal's. Glassy ones have 0.15 to 0.4 of it, and some lie between.", "The hybrid's gaps of these glasses can miss those of real films by about 2 eV either way. Silica's is 9.9 eV against a measured 8.9 (Afanas'ev and Stesmans, 2000), and MgO's barriers on GaN are 2.3 eV for holes and 0.1 for electrons, against a measured 1.2 and 2.8 (Supardan and colleagues, 2019)."], "quench_ps": 14.4, "partly_crystallised": false, "density_g_cm3": 6.129, "optical_permittivity_zz": 3.565, "gap_ev": {"r2scan": 3.433, "hse06": 4.475, "dielectric_dependent_pbe0": 5.492, "dielectric_dependent_pbe0_with_vibrations": 5.319}, "cations": {"Ga": {"anions_around": 4.059, "median_bond_angstrom": 1.855}, "Sm": {"anions_around": 6.24, "median_bond_angstrom": 2.37}}, "largest_force_left_ev_angstrom": 0.021, "structure_from_learned_potential": {"lattice_angstrom": [[11.544, 0.0, 0.0], [0.0, 11.544, 0.0], [0.0, 0.0, 11.544]], "sites_fractional": [["O", 0.1719, 0.5691, 0.1789], ["Ga", 0.1577, 0.8029, 0.4674], ["Sm", 0.6844, 0.1497, 0.0031], ["Sm", 0.7048, 0.6579, 0.6094], ["Ga", 0.3863, 0.2378, 0.6276], ["O", 0.0681, 0.4647, 0.5559], ["O", 0.6765, 0.5364, 0.1168], ["Ga", 0.3433, 0.5848, 0.5571], ["O", 0.8524, 0.5461, 0.675], ["O", 0.2547, 0.8055, 0.3468], ["Sm", 0.1775, 0.6045, 0.9897], ["O", 0.8175, 0.0414, 0.5683], ["O", 0.7458, 0.7026, 0.435], ["Ga", 0.699, 0.9296, 0.2495], ["O", 0.6298, 0.5218, 0.8735], ["O", 0.0583, 0.1888, 0.015], ["O", 0.8642, 0.1991, 0.3485], ["O", 0.516, 0.0664, 0.9281], ["O", 0.612, 0.8651, 0.6598], ["Sm", 0.2553, 0.3921, 0.1723], ["O", 0.3896, 0.3004, 0.0404], ["O", 0.8932, 0.3977, 0.179], ["Ga", 0.1448, 0.449, 0.6926], ["O", 0.2434, 0.1957, 0.1635], ["O", 0.8543, 0.9064, 0.3144], ["O", 0.6107, 0.2749, 0.1471], ["O", 0.3974, 0.5339, 0.9214], ["Sm", 0.433, 0.1787, 0.195], ["O", 0.2456, 0.7154, 0.5827], ["O", 0.4917, 0.7393, 0.2938], ["O", 0.9283, 0.6755, 0.2516], ["Sm", 0.6465, 0.6476, 0.2713], ["Sm", 0.2386, 0.2471, 0.933], ["Sm", 0.9661, 0.3597, 0.0158], ["O", 0.299, 0.4865, 0.6726], ["O", 0.678, 0.2271, 0.4764], ["O", 0.8197, 0.7837, 0.7081], ["O", 0.8407, 0.2423, 0.9272], ["Sm", 0.629, 0.0304, 0.5469], ["O", 0.6467, 0.4539, 0.6453], ["Ga", 0.1759, 0.7134, 0.7299], ["Sm", 0.9482, 0.0741, 0.9079], ["O", 0.9778, 0.9668, 0.0676], ["O", 0.4835, 0.6349, 0.6325], ["O", 0.3689, 0.306, 0.3206], ["O", 0.0009, 0.7762, 0.4838], ["Sm", 0.173, 0.1972, 0.3634], ["Ga", 0.4444, 0.4396, 0.3488], ["O", 0.1207, 0.3591, 0.2956], ["Sm", 0.7497, 0.3343, 0.2896], ["Sm", 0.326, 0.6656, 0.2411], ["Ga", 0.0898, 0.1871, 0.6556], ["O", 0.8544, 0.4528, 0.4149], ["O", 0.8653, 0.4923, 0.9157], ["Sm", 0.4259, 0.9112, 0.3392], ["Sm", 0.5316, 0.4249, 0.0403], ["O", 0.1245, 0.304, 0.7606], ["Ga", 0.8614, 0.1877, 0.5109], ["O", 0.2412, 0.0429, 0.9814], ["O", 0.4545, 0.3598, 0.558], ["Sm", 0.9626, 0.919, 0.6251], ["Sm", 0.9025, 0.7897, 0.0977], ["O", 0.5096, 0.8077, 0.8822], ["O", 0.7373, 0.0534, 0.1554], ["O", 0.8612, 0.3034, 0.6302], ["Sm", 0.694, 0.8587, 0.8359], ["Ga", 0.1435, 0.0781, 0.1067], ["O", 0.7873, 0.7254, 0.9446], ["O", 0.3277, 0.0766, 0.3778], ["Ga", 0.2835, 0.0223, 0.5218], ["O", 0.6051, 0.293, 0.8671], ["O", 0.5072, 0.1329, 0.665], ["Sm", 0.9322, 0.6637, 0.814], ["Ga", 0.7388, 0.5767, 0.9777], ["Sm", 0.9156, 0.0608, 0.2362], ["Ga", 0.5046, 0.1786, 0.8196], ["Ga", 0.4125, 0.689, 0.9247], ["Ga", 0.8837, 0.7615, 0.3769], ["O", 0.1501, 0.9427, 0.5456], ["O", 0.3321, 0.7393, 0.055], ["O", 0.7709, 0.0119, 0.894], ["Sm", 0.0012, 0.4988, 0.2978], ["Ga", 0.6123, 0.3612, 0.522], ["O", 0.1557, 0.4099, 0.9995], ["O", 0.0308, 0.1805, 0.51], ["Sm", 0.3908, 0.9337, 0.0015], ["O", 0.2504, 0.1664, 0.5901], ["O", 0.098, 0.0554, 0.2585], ["O", 0.1142, 0.5748, 0.7922], ["O", 0.0275, 0.0666, 0.7379], ["Ga", 0.9115, 0.4434, 0.563], ["O", 0.3455, 0.5515, 0.4069], ["O", 0.0504, 0.8017, 0.7452], ["O", 0.4305, 0.5012, 0.1936], ["O", 0.3764, 0.2759, 0.7879], ["Sm", 0.7669, 0.3819, 0.7866], ["O", 0.301, 0.7533, 0.8184], ["O", 0.4127, 0.9335, 0.5424], ["Sm", 0.4791, 0.4636, 0.7513], ["Sm", 0.4361, 0.8122, 0.6823], ["O", 0.606, 0.9711, 0.3699], ["O", 0.4422, 0.9904, 0.1661], ["O", 0.0201, 0.6924, 0.9885], ["O", 0.6014, 0.4519, 0.3808], ["O", 0.7105, 0.7937, 0.1704]]}, "structure_after_r2scan": {"lattice_angstrom": [[11.895, -0.131, 0.157], [-0.131, 11.696, 0.304], [0.157, 0.304, 11.604]], "sites_fractional": [["O", 0.1684, 0.5673, 0.1772], ["Ga", 0.1637, 0.8093, 0.4636], ["Sm", 0.6802, 0.1455, 0.0051], ["Sm", 0.7016, 0.668, 0.6102], ["Ga", 0.3859, 0.2373, 0.6268], ["O", 0.0567, 0.4664, 0.5503], ["O", 0.6806, 0.5372, 0.1203], ["Ga", 0.3404, 0.5846, 0.5548], ["O", 0.8473, 0.5484, 0.6704], ["O", 0.2631, 0.8057, 0.346], ["Sm", 0.1743, 0.6084, 0.9818], ["O", 0.8155, 0.0509, 0.5864], ["O", 0.7571, 0.7106, 0.4339], ["Ga", 0.7182, 0.9328, 0.2566], ["O", 0.6308, 0.5277, 0.8723], ["O", 0.0453, 0.187, 0.0382], ["O", 0.8598, 0.2013, 0.3683], ["O", 0.522, 0.0599, 0.9171], ["O", 0.6143, 0.8532, 0.6546], ["Sm", 0.2515, 0.3914, 0.1695], ["O", 0.388, 0.3008, 0.0382], ["O", 0.8927, 0.3932, 0.1856], ["Ga", 0.1371, 0.4475, 0.6832], ["O", 0.238, 0.19, 0.1597], ["O", 0.8645, 0.9176, 0.3195], ["O", 0.6053, 0.2703, 0.1491], ["O", 0.3997, 0.5349, 0.9238], ["Sm", 0.4266, 0.1762, 0.2005], ["O", 0.2485, 0.7154, 0.5772], ["O", 0.496, 0.7297, 0.2944], ["O", 0.9346, 0.6825, 0.2552], ["Sm", 0.655, 0.6453, 0.2772], ["Sm", 0.2368, 0.2464, 0.9373], ["Sm", 0.9631, 0.3635, 0.0173], ["O", 0.2896, 0.4834, 0.6704], ["O", 0.6563, 0.2357, 0.4723], ["O", 0.8244, 0.7933, 0.7048], ["O", 0.8371, 0.2432, 0.9277], ["Sm", 0.6313, 0.0412, 0.543], ["O", 0.6399, 0.4548, 0.6417], ["Ga", 0.1754, 0.7058, 0.7219], ["Sm", 0.9499, 0.0788, 0.9112], ["O", 0.9987, 0.9659, 0.0705], ["O", 0.476, 0.6322, 0.6253], ["O", 0.356, 0.3043, 0.3262], ["O", 0.0103, 0.7849, 0.4775], ["Sm", 0.1771, 0.1874, 0.3674], ["Ga", 0.4342, 0.4347, 0.3547], ["O", 0.112, 0.347, 0.2946], ["Sm", 0.7381, 0.331, 0.2959], ["Sm", 0.3246, 0.6638, 0.2402], ["Ga", 0.1045, 0.1797, 0.6583], ["O", 0.8426, 0.4578, 0.4164], ["O", 0.8565, 0.4929, 0.9157], ["Sm", 0.4409, 0.9039, 0.3382], ["Sm", 0.5318, 0.4276, 0.0444], ["O", 0.125, 0.2994, 0.7537], ["Ga", 0.8757, 0.1899, 0.5257], ["O", 0.2363, 0.0449, 0.9842], ["O", 0.4473, 0.3647, 0.5543], ["Sm", 0.9703, 0.9262, 0.6182], ["Sm", 0.9058, 0.7946, 0.0941], ["O", 0.5021, 0.807, 0.8761], ["O", 0.7516, 0.0618, 0.1611], ["O", 0.857, 0.3062, 0.6288], ["Sm", 0.6935, 0.8602, 0.8358], ["Ga", 0.1383, 0.0668, 0.1114], ["O", 0.7858, 0.7253, 0.9437], ["O", 0.3398, 0.074, 0.3704], ["Ga", 0.2984, 0.0227, 0.5182], ["O", 0.5972, 0.2949, 0.8636], ["O", 0.5036, 0.1369, 0.664], ["Sm", 0.9297, 0.664, 0.8075], ["Ga", 0.7374, 0.5766, 0.9761], ["Sm", 0.924, 0.0879, 0.2367], ["Ga", 0.5039, 0.1802, 0.816], ["Ga", 0.4085, 0.6877, 0.9246], ["Ga", 0.8952, 0.7696, 0.3754], ["O", 0.1644, 0.9462, 0.5365], ["O", 0.3313, 0.7397, 0.0511], ["O", 0.7773, 0.0038, 0.91], ["Sm", 0.0013, 0.4957, 0.3022], ["Ga", 0.6028, 0.3683, 0.5217], ["O", 0.1536, 0.4104, 0.9951], ["O", 0.0345, 0.1703, 0.521], ["Sm", 0.3861, 0.9349, 0.9986], ["O", 0.2573, 0.1612, 0.5868], ["O", 0.0991, 0.0443, 0.268], ["O", 0.1057, 0.5677, 0.7817], ["O", 0.0408, 0.0593, 0.7433], ["Ga", 0.9019, 0.4503, 0.5608], ["O", 0.3388, 0.5446, 0.4091], ["O", 0.0589, 0.7983, 0.7336], ["O", 0.425, 0.4969, 0.1958], ["O", 0.3756, 0.2697, 0.7855], ["Sm", 0.7619, 0.384, 0.7864], ["O", 0.2915, 0.7346, 0.8198], ["O", 0.4245, 0.9417, 0.542], ["Sm", 0.4726, 0.4613, 0.753], ["Sm", 0.4346, 0.8075, 0.6811], ["O", 0.6179, 0.97, 0.3687], ["O", 0.4458, 0.9891, 0.1602], ["O", 0.0142, 0.6865, 0.9849], ["O", 0.5892, 0.4539, 0.3772], ["O", 0.7199, 0.8038, 0.1757]]}, "run_times": ["r²SCAN and HSE06 on the channel's crystal in our DFT code (8 atoms): 8 s on 16 vCPUs (Intel Xeon).", "melt, quench and vibrations of the glass with PET-MAD, 6 runs (105 atoms): 1,373 to 2,282 s each on 4 vCPUs (AMD EPYC).", "r²SCAN relaxation of the glass in our DFT code, 6 runs (105 atoms): 150 to 548 s each on 16 vCPUs (AMD EPYC, Intel Xeon).", "levels of the glass in our DFT code, once with HSE06 and twice with dielectric-dependent PBE0, 6 runs (105 atoms): 307 to 929 s each on 16 vCPUs (AMD EPYC, Intel Xeon).", "melt and quench of the insulator on the channel with PET-MAD, 10 runs (280 atoms): 977 to 1,417 s each on 16 vCPUs (AMD EPYC, Intel Xeon).", "r²SCAN relaxation of the stack in our DFT code, 10 runs (376 atoms): 235 to 572 s each on 16 vCPUs (AMD EPYC, Intel Xeon)."]}